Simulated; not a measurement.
{"formula": "CuMgInTe3", "space_group": "Cm", "property": "quasiparticle band gap", "method": {"name": "G₀W₀ from r²SCAN with the DFT code's correction for the incomplete basis, without phonons or spin–orbit coupling, but for the values that name the coupling", "program": "The DFT code, with the basis correction from", "known_error": "In our tests on 40 compounds of Cu, G₀W₀ from r²SCAN with the basis correction and the self-energy's diagonal alone missed 26 measured band gaps by 0.3 eV on average (by 14% in the median) and by 0.8 at worst, and was too wide in 6 and too narrow in 20. It lay from 0.19 eV below to 0.78 eV above the 14 measured optical gaps, which excitons can lower, and differed from them by 7% in the median. Spin–orbit coupling was included in those tests."}, "notes": ["For the gap with spin–orbit coupling, each band edge is moved as the coupling moves it in r²SCAN.", "Coordinates of k are in the reciprocal axes of the conventional cell."], "caution": "Some of these results are doubtful; see the notes after them.", "values": {"band_gap_eV": 1.54, "gap_type": "direct, or nearly so", "valence_top_at": "Γ", "conduction_bottom_at": "Γ", "least_direct_gap_eV": 1.54, "numerical_error_eV": 0.25, "quasiparticle_weight_at_valence_top": 0.72, "quasiparticle_weight_at_conduction_bottom": 0.78, "gap_between_the_same_states_in_r²SCAN_eV": 0.88, "gap_between_the_same_states_with_bare_exchange_eV": 8.2, "band_gap_with_spin_orbit_eV": 1.42, "gap_type_with_spin_orbit": "direct", "least_direct_gap_with_spin_orbit_eV": 1.42}, "structure": {"cell": {"a": 14.748, "b": 4.443, "c": 6.277, "beta": 115.18}, "sites": [["Cu", "2a", 0, 0, 0], ["Mg", "2a", 0.3384, 0, 0.3245], ["In", "2a", 0.6631, 0, 0.6373], ["Te", "2a", 0.1572, 0, 0.9131], ["Te", "2a", 0.4985, 0, 0.2042], ["Te", "2a", 0.8448, 0, 0.5957]], "relaxed_in": "r²SCAN+rVV10", "starting_structure": "a calculated one, made by putting other elements into a structure from the Materials Project or the Crystallography Open Database and relaxing it with the learned potential PET-OMat"}, "ground_state": {"method": "r²SCAN+rVV10", "program": "dft", "energy_above_hull_meV_per_atom": 27, "band_gap_eV": 0.86, "band_gap_with_spin_orbit_eV": 0.74, "magnetic_order": "none"}, "notes_on_the_results": {"notes": ["G₀W₀ starts from r²SCAN without rVV10, whose gap on this structure is 0.88 eV.", "Other k-points, in another valley or along a flat band, lie so near an edge in energy that whether the gap is direct is too close to tell. Taken at face value, the valence band is 0.03 eV lower at a point near k = (0.56, 0, 0.03) than at Γ.", "On 72 k-points, with the screening and the empty bands cut off at 100 eV, G₀W₀'s gap is an unconverged 1.22 eV between the final edge states. Extrapolating the mesh, from 36 and 72 points, changes that by +0.03 eV. The DFT code's own correction for the incomplete basis, taken from two further runs on that finer mesh, one without it and one with it and with the program's own choice of bands and screening cutoff, changes it by +0.29 eV. The numerical error is about ±0.25 eV, mostly from the basis. The basis's share of that error isn't measured for this crystal, but is taken as 40% of the correction, and at least 0.25 eV.", "The compact d levels of Cu converge very slowly with the basis in GW, so where they form a band edge, the gap rests on the DFT code's correction for that basis, and may be off by a few tenths of an eV.", "As is usual, this G₀W₀ takes only the self-energy's diagonal, and linearises the quasiparticle equation. The weights Z are from the runs without the basis correction.", "The DFT code gives the quasiparticle levels and their correction for the basis, and our own scripts extrapolate them in k-points and interpolate them onto a denser mesh of k-points."]}, "run_times": {"this_property": ["G₀W₀@r²SCAN quasiparticle energies with their ground state, 2 runs (6 atoms, 468 bands, 100 eV screening cutoff): 19 s (36 k-points) and 41 s (72 k-points) on 16 vCPUs (AMD EPYC).", "r²SCAN+rVV10 single point with band energies, 2 runs (6 atoms, 135 k-points): 16 s (bands at 1 k-point) and 19 s (bands at 27 k-points) on 4 vCPUs (AMD EPYC).", "G₀W₀@r²SCAN quasiparticle energies without the basis correction, with their ground state (6 atoms, 72 k-points, 468 bands, 100 eV screening cutoff): 7.1 min on 4 vCPUs (Intel Xeon).", "G₀W₀@r²SCAN quasiparticle energies with the basis correction, with their ground state (6 atoms, 72 k-points, 287 bands, 100 eV screening cutoff): 5.1 min on 4 vCPUs (Intel Xeon).", "r²SCAN single point, 2 runs (6 atoms): 12 s (48 k-points) and 22 s (192 k-points) on 4 vCPUs (AMD EPYC).", "r²SCAN single point with band energies, 2 runs (6 atoms, 135 k-points): 18 s (bands at 22 k-points) and 35 s (bands at 164 k-points) on 4 vCPUs (AMD EPYC).", "r²SCAN+SOC single point with band energies (6 atoms, 72 k-points, with a search for the band edges over many further k-points): 20 s on 16 vCPUs (AMD EPYC).", "r²SCAN single point with band energies (6 atoms, 135 k-points, bands at 1 k-point): 15 s on 4 vCPUs (AMD EPYC).", "Together these used 79 vCPU-minutes."]}}